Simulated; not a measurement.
{"formula": "Sc2CBi", "space_group": "R-3m", "property": "relaxed structure and formation energy", "method": {"name": "r²SCAN", "program": "our DFT code", "known_error": "On compounds other than oxides and halides in our tests, it missed measured formation enthalpies by 0.06 eV per atom and volumes by 1.6% on average. Its competing phases and elements may have used any of our builds. Put on one zero, their energies agreed within 0.13 meV per atom in nine of ten, but about one magnetic run in fifty ended in another state."}, "notes": ["A learned potential took the relaxation's first steps, and DFT finished it. No distortion of lower symmetry was looked for, except any that an order of spins or orbitals brings, so the crystal may be unstable against one.", "The values with spin–orbit coupling rest on a further run, with no atom moved. All the others leave it out. In our tests on six compounds, our DFT code and VASP differed by 0.01 eV per atom on average in the coupling's effect on the formation energy.", "The hull is built from a list of measured and predicted phases of these elements, in the same method. Most of those were relaxed by a learned potential and then loosely by DFT, which in a few left the potential's cell as it was.", "In our tests the cohesive energies of 22 transition metals missed by 0.4 eV per atom on average, and a compound carries its elements' errors in proportion.", "Without spin–orbit coupling, which lowers free atoms of Tl, Pb, Bi and Po, the cohesive energy is too high.", "The states at the Fermi level are averaged over about 0.1 eV.", "The formation energy is relative to hcp Sc (ferromagnetic in r²SCAN, unlike the real metal; the moments lower that metal by about 40 meV per Sc atom), graphite and rhombohedral Bi."], "values": {"formation_energy_eV_per_atom": -0.77, "energy_above_hull_meV_per_atom": 10, "cohesive_energy_eV_per_atom": 5.26, "band_gap_eV": 0.0, "states_at_fermi_level_per_eV_per_atom": 0.28, "unenhanced_sommerfeld_coefficient_mJ_per_K2_per_mol_of_atoms": 0.66, "density_g_per_cm3": 6.84, "volume_Å3_per_atom": 18.87, "magnetic_order": "none", "formation_energy_with_spin_orbit_eV_per_atom": -0.755, "band_gap_with_spin_orbit_eV": 0.0, "states_at_fermi_level_with_spin_orbit_per_eV_per_atom": 0.28, "dimensions_of_bonding": 3, "is_polar": false, "nearest_neighbours_Å": {"Sc–C": 2.31, "Sc–Bi": 3.18}, "neighbours": {"Sc": "3 C at 2.31 Å, 9 Sc (3 at 3.08 and 6 at 3.45 Å) and 3 Bi at 3.18 Å", "C": "6 Sc at 2.31 Å [CSc₆ octahedron, angles 83 to 97°]", "Bi": "6 Sc at 3.18 Å and 6 Bi at 3.45 Å [cuboctahedron]"}, "lowest_mixture_of_other_formulas": [{"formula": "Sc3C4", "space_group": "P4/mnc", "share_of_atoms": 0.35, "formation_energy_eV_per_atom": -0.554, "structure_is_from": "the Materials Project"}, {"formula": "Sc4CBi2", "space_group": "I4/mmm", "share_of_atoms": 0.35, "formation_energy_eV_per_atom": -0.828, "structure_is_from": "OQMD"}, {"formula": "ScBi", "space_group": "P6_3/mmc", "share_of_atoms": 0.3, "formation_energy_eV_per_atom": -0.85, "structure_is_from": "our own calculations"}], "energy_above_that_mixture_meV_per_atom": -30}, "structure": {"cell": {"a": 3.452, "c": 21.949}, "sites": [["Sc", "6c", 0, 0, 0.2798], ["C", "3a", 0, 0, 0], ["Bi", "3b", 0, 0, 0.5]], "relaxed_in": "r²SCAN", "before_relaxation": {"source": "a calculated one from the Alexandria database", "space_group": "R-3m", "cell": {"a": 3.459, "c": 22.178}, "sites": [["Sc", "6c", 0, 0, 0.2803], ["C", "3a", 0, 0, 0], ["Bi", "3b", 0, 0, 0.5]]}}, "notes_on_the_results": {"notes": ["Through its 3 C, Sc shares edges with 3 Sc, and corners with 9 Sc (Sc–C–Sc 97 to 180°). That count leaves out Bi.", "The crystal lies 10 meV per atom above another structure of this formula, one from OQMD in space group P6_3/mmc. That structure has a formation energy of −0.779 eV per atom and 18.8 Å³ per atom, and is listed with 8 atoms in its primitive cell. On its own mesh of k-points, that structure's gap is zero in r²SCAN.", "No lower state came from starting with parallel spins."]}, "run_times": {"relaxation_and_ground_state": ["The learned potential PET-MAD, first guess at the structure, which DFT may not use (4 atoms): 8 s on 4 vCPUs (Intel Xeon).", "Our DFT code, r²SCAN single point, 4 runs (4 atoms): from 6 s (196 k-points, spin-polarised) to 8 s (400 k-points, spin-polarised, light settings) on 4 vCPUs (AMD EPYC), summing to 27 s.", "Our DFT code, r²SCAN relaxation (4 atoms, 578 k-points, 4 steps): 14 s on 4 vCPUs (Intel Xeon).", "Our DFT code, r²SCAN relaxation (4 atoms, 3,200 k-points, 5 steps): 11 s on 16 vCPUs (AMD EPYC).", "Our DFT code, r²SCAN single point with band energies (4 atoms, 722 k-points, bands at 319 k-points): 15 s on 4 vCPUs (AMD EPYC).", "Our DFT code, r²SCAN single point with density of states (4 atoms, 2,646 k-points): 13 s on 4 vCPUs (AMD EPYC).", "Our DFT code, r²SCAN+SOC single point with density of states (4 atoms, 2,646 k-points): 20 s on 16 vCPUs (AMD EPYC).", "Together these used 13 vCPU-minutes."]}}